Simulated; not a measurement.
{"formula": "Ag2AlTe3", "space_group": "Cc", "property": "lattice thermal conductivity", "of": {"temperature_K": 300}, "method": {"name": "the phonons' Boltzmann equation with three-phonon, four-phonon and isotope scattering but none by electrons, and wave-like tunnelling between branches, on forces from r²SCAN+rVV10", "program": "The DFT code, phono3py 4.13 and FourPhonon 1.3, with our own scripts for the force constants", "known_error": "In our test on six metals, against the lattice's part in published calculations that have the electrons' scattering, three came within 15% and three were about 2 to 4 times too high, and four carbides and nitrides that we checked for their high values were 4 to 9 times too high."}, "notes": ["The crystal is taken as perfectly ordered, and any mixing of its elements on one kind of site, as in a solid solution, would usually lower the conductivity, and greatly if their masses differ widely.", "The conductivity is a mean over directions, for the perfect lattice as it is at 0 K, whether or not that survives to this temperature.", "The force constants were fitted to the forces in 142 randomly displaced supercells, without the long-range forces of Born charges, which need a gap.", "The strongest bonds set the cubic forces' share, which says little of a loosely held atom.", "The carriers' medians are weighted by the heat that each mode carries, and that of the free path needn't be the product of the other two. These medians follow whichever modes still carry the heat, so more scattering can raise them.", "Branches are counted from the lowest at each wavevector.", "The phonons' mesh has 810 wavevectors, and a listed mode's share of the heat is that of all its equivalent wavevectors together. The modes nearest Γ also stand for the longer waves that the mesh misses, so their shares, and those of the lowest frequencies, depend on the mesh. The four-phonon rates are sampled at random, so the lifetime and share of a mode that is scattered mostly that way can be far off.", "Tunnelling between branches is in the conductivity, and is left out of the shares of the heat and of the medians.", "This cell is nearly made up of copies of a smaller one, whose branches it folds together, so tunnelling's share isn't settled. In our test, on structures that a learned potential relaxed and with its forces, practically pure MgO, Si and AlN in cells of 16 to 64 atoms got 11 to 25% less conductivity than in their own cells, and up to 22% of it counted as tunnelling, against under 1%.", "An element's sites are numbered in the order in which the structure lists them.", "The heat capacity and the diffusivity too are the vibrations' alone.", "The supercells' electrons are smeared by 0.2 eV, which weakens any anomaly that comes from the Fermi surface.", "Wavevectors q are in the reciprocal axes of the conventional cell.", "The values leave out spin–orbit coupling."], "caution": "Some of these results are doubtful; see the notes after them.", "values": {"conductivity_W_per_m_K": 1.3, "conductivity_by_axis_W_per_m_K": {"a": 1.4, "b": 1.2, "c": 1.4}, "principal_conductivities_W_per_m_K": [1.2, 1.3, 1.4], "isotopically_pure_conductivity_W_per_m_K": 1.3, "conductivity_in_100_nm_grains_W_per_m_K": 0.84, "conductivity_by_axis_within_one_100_nm_grain_W_per_m_K": {"a": 0.81, "b": 0.8, "c": 0.93}, "frequency_below_which_heat_is_carried_in_100_nm_grains_cm-1": {"50%": 23, "90%": 79}, "percent_of_heat_by_the_lowest_three_branches_in_100_nm_grains": 62, "lattice_thermal_diffusivity_mm2_per_s": 1.0, "isochoric_heat_capacity_MJ_per_m3_K": 1.31, "heat_carriers": {"median_free_path_nm": 60, "median_speed_km_per_s": 1.4, "median_lifetime_ps": 36, "percent_of_heat_capacity_that_carries_half_the_heat": 0.52}, "frequency_below_which_heat_is_carried_cm-1": {"50%": 18, "90%": 66}, "percent_of_heat_by_frequency_cm-1": {"0 to 10": 15, "10 to 20": 42, "20 to 30": 20, "30 to 40": 5, "40 to 50": 4, "50 to 60": 3, "60 to 70": 2, "70 to 80": 3, "80 to 90": 2, "over 90": 4}, "percent_of_heat_by_branch": {"1": 28, "2": 29, "3": 19, "4": 2, "5": 1, "6": 2, "7 to 36": 20}, "modes_that_carry_the_most_heat": [{"branch": 3, "at": "q = (0, 1/5, 0)", "equivalent_wavevectors": 2, "frequency_cm-1": 17, "speed_km_per_s": 3.4, "lifetime_ps": 68, "percent_of_heat": 3.3}, {"branch": 3, "at": "q = (0, 0, 1/9)", "equivalent_wavevectors": 2, "frequency_cm-1": 18, "speed_km_per_s": 3.3, "lifetime_ps": 70, "percent_of_heat": 3.2}, {"branch": 3, "at": "q = (1/9, 0, 0)", "equivalent_wavevectors": 2, "frequency_cm-1": 17, "speed_km_per_s": 3.3, "lifetime_ps": 67, "percent_of_heat": 3.0}, {"branch": 3, "at": "q = (1/9, 1/5, 0)", "equivalent_wavevectors": 4, "frequency_cm-1": 23, "speed_km_per_s": 3.1, "lifetime_ps": 35, "percent_of_heat": 2.5}, {"branch": 3, "at": "q = (1/9, 0, −1/9)", "equivalent_wavevectors": 2, "frequency_cm-1": 19, "speed_km_per_s": 3.0, "lifetime_ps": 57, "percent_of_heat": 2.2}, {"branch": 2, "at": "q = (1/9, 1/5, −1/9)", "equivalent_wavevectors": 4, "frequency_cm-1": 10, "speed_km_per_s": 1.6, "lifetime_ps": 120, "percent_of_heat": 2.0}, {"branch": 2, "at": "q = (0, 0, 1/9)", "equivalent_wavevectors": 2, "frequency_cm-1": 6, "speed_km_per_s": 1.4, "lifetime_ps": 240, "percent_of_heat": 2.0}, {"branch": 2, "at": "q = (0, 1/5, 1/9)", "equivalent_wavevectors": 4, "frequency_cm-1": 11, "speed_km_per_s": 1.5, "lifetime_ps": 120, "percent_of_heat": 1.9}], "heat_capacity_weighted_anharmonic_linewidth_percent_of_frequency": 3.4, "cubic_forces_at_classical_thermal_displacements_percent_of_harmonic": 26, "four_phonon_percent_of_heat_carrying_phonons_scattering": 27, "tunnelling_percent_of_conductivity": null}, "structure": {"cell": {"a": 7.649, "b": 13.387, "c": 7.51, "beta": 108.82}, "sites": [["Ag", "4a", 0, 0.0844, 0], ["Ag", "4a", 0.0059, 0.2542, 0.4993], ["Al", "4a", 0.015, 0.4184, 0.0093], ["Te", "4a", 0.3845, 0.0768, 0.1361], ["Te", "4a", 0.3842, 0.2425, 0.6159], ["Te", "4a", 0.3739, 0.4146, 0.1174]], "relaxed_in": "r²SCAN+rVV10", "starting_structure": "a guess, made by putting other elements into a known structure and scaling its cell"}, "ground_state": {"method": "r²SCAN+rVV10", "program": "dft", "energy_above_hull_meV_per_atom": 61, "magnetic_order": "none"}, "notes_on_the_results": {"notes": ["Its phonons live so long that scattering by electrons, which is left out, may well dominate. So the conductivity may be several times too high, and fall too fast with temperature.", "The direction of the lowest principal value lies along b.", "In r²SCAN+rVV10 the crystal has no gap, or one of under 0.1 eV. Heat that electrons carry, which is most of a good metal's, is left out, and so is their scattering of phonons. In our test, InAs, InSb and black phosphorus, whose calculated gaps are under 0.1 eV, came within 13% of their measured conductivities. Cu, TiC and θ-TaN came within 15% of the lattice's part in published calculations that have that scattering, but W was 4 times as high. Al was about 2 to 3.5 times as high as published even without it. TiN, HfN, TaC and NbC, which were checked for their high values, were 4 to 9 times as high as published lattice parts.", "The conductivity would be 38% higher without four-phonon scattering, and 1% lower in the relaxation-time approximation.", "Our own correction for the longest sound waves, which phono3py's mesh samples poorly, gives 14% of the conductivity.", "The grains' walls are taken to scatter every phonon. The conductivity in grains includes 0.10 W/(m K) of tunnelling, which was calculated again with the walls' scattering added to the modes' widths. The values by axis within one grain include tunnelling.", "Tunnelling isn't calculated again for the mean values without four-phonon scattering and with one isotope of each element, but is held at 0.10 W/(m K).", "By the fitted force constants, the lowest optical mode at Γ is 27 cm⁻¹, moving the atoms mostly along b, with 51% of its kinetic energy on Te (26% on Te3 and 14% on Te2) and 48% on Ag (25% on Ag1 and 23% on Ag2); and the lowest mode of the waves that double the cell, at q = (1/2, 1/2, 0), is 21 cm⁻¹, moving the atoms mostly along c, with 60% of its kinetic energy on Te (24% on Te1 and 25% on Te2) and 35% on Ag (27% on Ag2). Under 40 cm⁻¹ the fit can be off by tens of cm⁻¹, and can hide a weak instability. A mode can be low because its atoms are heavy, so these shares needn't show which atom is held most loosely.", "A separate calculation of its harmonic spectrum, by frozen waves, found no imaginary mode at its own wavevectors."]}, "run_times": {"this_property": ["Drawing of randomly displaced supercells: 1 s on 4 vCPUs (Intel Xeon).", "r²SCAN+rVV10 single point, 146 runs: from 23 s (36 atoms, 16 k-points) to 2.6 min (60 atoms, 24 k-points) on 16 vCPUs (Intel Xeon), summing to 2.5 h.", "phono3py and FourPhonon, phonon Boltzmann transport with three-phonon scattering and randomly sampled four-phonon processes, after a fit of force constants to given forces (12 atoms, 810 three-phonon q-points): 9.9 min on 16 vCPUs (AMD EPYC).", "Together these used 42 vCPU-hours."]}}